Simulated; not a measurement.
{"formula": "BaMnF6", "space_group": "R-3m", "property": "magnetocrystalline anisotropy and orbital moments", "method": {"name": "r²SCAN with spin–orbit coupling, in the projected form, by second variation", "program": "dft", "known_error": "On insulators with first-row d³ or high-spin d⁵ ions in our tests, it missed the measured anisotropy by up to 0.35 meV per magnetic atom. On eight of those in the DFT code, second variation missed by up to 0.13 meV, which was half of that crystal's measured value, and gave the wrong sign for one with a tiny anisotropy. r²SCAN has no unique form for spins that can tilt. On 60 random magnets with small cells, in the DFT code but with older PAW data and coarser k-meshes, the spin–orbit part in its multicollinear form, which we trust less, differed from the projected form's by a median of 21%, and had the other sign for 6. In the projected form, second variation came within 10% of self-consistent runs for 56 of the 58 of those that had both."}, "notes": ["These values belong to the calculated collinear order, which may well not be the real one, and another order would have others.", "The anisotropy is for 0 K, and includes the dipolar energy. We haven't tested the orbital moments against measurements.", "The remaining notes are on the crystal's structure and ground state.", "In our tests on five chlorides and bromides, the gap in r²SCAN with a U was up to 1.5 eV too narrow. We have tested no fluoride, whose gap may be several eV too narrow.", "r²SCAN+U can choose the wrong magnetic order, or give one to a crystal that really has none."], "caution": "Some of these results are doubtful; see the notes after them.", "values": {"anisotropy_constant_MJ_per_m3": -0.072, "anisotropy_energy_meV_per_magnetic_atom": -0.05, "easy_plane_at_right_angles_to": "c", "direction_is_clear_of_the_known_error": false, "spin_magnetisation_T": 0.32, "orbital_moments_μB": {"spins along c": {"Mn": -0.015}, "spins along a": {"Mn": -0.017}}}, "structure": {"cell": {"a": 7.348, "c": 7.07}, "sites": [["Ba", "3a", 0, 0, 0], ["Mn", "3b", 0, 0, 0.5], ["F", "18h", 0.114, 0.886, 0.6533]], "relaxed_in": "r²SCAN+U (U = 1.7 eV on Mn)", "starting_structure": "a calculated one, made by putting other elements into a structure from the Materials Project or the Crystallography Open Database and relaxing it with the learned potential PET-OMat"}, "ground_state": {"method": "r²SCAN+U", "program": "dft", "energy_above_hull_meV_per_atom": 0, "magnetic_order": "ferromagnetic", "kind_of_order_is_decided_in_this_method": false}, "notes_on_the_results": {"notes": ["Spin–orbit coupling is added to the collinear state by second variation. In r²SCAN the spin moments within atomic spheres are Mn 2.43, F 0.03 μB. This calculation leaves out the U, so its moments and gap differ from the ground state's. Without spin–orbit coupling, and on a rough k-mesh, the gap is about 3.5 eV.", "The spins come out lying in the plane at right angles to c. Along c they cost 0.050 meV per magnetic atom more, so K = −0.072 MJ/m³. K is less than semilocal functionals usually miss by in an insulator, so which direction is easier isn't settled.", "In meV per magnetic atom, the energy along a less that along c is made of −0.049 from spin–orbit coupling in second variation and −0.001 from the dipolar fields between the atoms (without a sample's shape). Half the change in each element's spin–orbit energy is Ba −0.004, Mn −0.044, F −0.001. That splits what two elements cause together equally between them, and would add up to the first part if second order were exact.", "Orbital moments are means over a site's atoms, projected on orthogonalised (Löwdin) atomic orbitals, in second variation, and positive where parallel to the atom's spin.", "The anisotropy field 2|K|/M would be 0.57 T, but no field, magnetic hardness or energy product is given as a value, since K's sign isn't settled.", "The dipolar part is summed over the spin density of the run without spin–orbit coupling. It leaves out each atom's field on itself, taking an atom to be all the points that lie nearest to it. With touching spheres as the atoms, it would be −0.003 meV per magnetic atom, in place of −0.001.", "In its projected form, r²SCAN sees the spin density only along the direction that is being tested, so a tilt of the spins away from that direction has no exchange field.", "The finest k-mesh has 1,000 points, with a smearing of 0.05 eV. The directions are compared by their free energies at that smearing. The PAW data and the cutoff, of 627 eV, are the defaults of the DFT code.", "The remaining notes are on the crystal's structure and ground state.", "Learned potentials relaxed some other structures of this formula and put them higher, and DFT didn't calculate them, so one may still be lower.", "The magnetic order is undecided, since the lowest states are too close to rank with confidence.", "The gap depends on the order: in r²SCAN+U and on the same k-points, another state, with opposed spins and no net moment, has a gap that is 0.19 eV wider."]}, "run_times": {"this_property": ["r²SCAN single point (8 atoms, 5×5×5 k-mesh, spin-polarised): 15 s on 4 vCPUs (Intel Xeon).", "NumPy and SciPy, dipolar sum over the spin density: 7 s on 4 vCPUs (Intel Xeon).", "r²SCAN single point with force-theorem magnetic anisotropy, continued from the converged state (8 atoms, 5×5×5 k-mesh, 10×10×10 k-mesh for the non-self-consistent bands, spin-polarised): 1.9 min on 4 vCPUs (Intel Xeon).", "Together these used 9.1 vCPU-minutes."]}}